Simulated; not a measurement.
{"material": "amorphous SiO₂/largely crystalline HfO₂ with an oxide layer of 75% Ta and 25% P", "family": "dipole layers between amorphous silica and largely crystalline hafnia", "design": {"dopant": "Ta", "codopant": "P", "share": 25}, "added_cations_1e14_per_cm2": {"P": 1.81, "Ta": 5.44}, "method": "Learned potentials made this structure. NEP89 quenched the two films, and PET-MAD relaxed them, and then, with every mass set to 25 u, melted the middle of the stack at 5000 K, held it at 3200 K for 4.5 ps, cooled it to 1400 K in 9 ps and then to 100 K, and relaxed it. r²SCAN at 500 eV (PAW, Γ point, dipole correction) then relaxed it for up to 12 steps, towards 0.12 eV/Å. Atoms tagged 0 stayed where the potentials put them, and those tagged 2 moved as one body. The undoped stacks' and crystalline oxides' values were calculated beforehand in the DFT code, with the same PAW files. A threshold shift is the vacuum step of a blank, which is the same stack with a layer of HfO₂, less this stack's. In trials with P alone, no chain of bonds joined the silica to the hafnia in 3 of 16 cells. The shift of such a cell is that of two separate faces with the oxide between them, and not of a bonded gate stack.", "check_against_measurements": "This method missed its check: for six elements, differences between mean shifts were 0.32 V off, where 0.25 was allowed and predicting no change gives 0.44. That supports a large change's direction, and not its size. The other quantities are unchecked.", "limits": "There is no silicon channel, gate metal or fixed charge, and the layer was put at the interface by hand. The potentials have no explicit long-range electrostatics. PET-MAD's energies favour large dipoles more than r²SCAN's do, so it probably exaggerates differences between layers. The slab's free faces can set its gap. The melt's height is fixed by an assumed volume for each oxide, which the added thickness mostly repeats.", "note": "This is one small glass. Its step scatters from glass to glass by 0.6 to 1.2 V, depending on the layer, so only the mean of many is a prediction. A state's shares are as the DFT code divides it among the atoms, and another division would give other shares.", "zero_of_the_shifts": "The blank only adds HfO₂ to HfO₂, which should shift nothing, yet its vacuum step lies 0.26 ± 0.05 V from that of the stack with no layer, for an unknown cause. So the zero of these shifts is unsure by about that much, and those from the blank were mostly more negative than the measured ones. This layer's mean shift is negative from the blank and positive from the stack with no layer, so the calculation doesn't show which way it moves a threshold.", "threshold_shift_of_all_cells_V": {"mean": -0.209, "standard_error": 0.077, "cells": 125, "mean_from_the_stack_with_no_layer": 0.042}, "r2SCAN": {"vacuum_step_hafnia_less_silica_eV": -2.534, "slab_gap_eV": 3.486, "highest_filled_state_shares": {"O": 0.94, "Si": 0.0, "Hf": 0.01, "Ta": 0.01, "P": 0.04}, "lowest_empty_state_shares": {"O": 0.4, "Si": 0.0, "Hf": 0.58, "Ta": 0.01, "P": 0.0}, "threshold_shift_V": 0.709, "largest_force_left_eV_per_angstrom": 0.088, "dopants": {"P": {"effective_coordination_number": 3.86, "oxygen_bond_angstrom": 1.538, "share_of_its_oxygens_on_Si": 0.0, "share_of_its_oxygens_on_Hf": 0.62}, "Ta": {"effective_coordination_number": 4.88, "oxygen_bond_angstrom": 1.932, "share_of_its_oxygens_on_Si": 0.04, "share_of_its_oxygens_on_Hf": 0.65}}, "Si_O_Si_bridges": 48, "oxygens_on_one_Si": 1, "O_O_bonds": 0}, "structure_from_the_learned_potentials": {"cell_angstrom": [10.5, 10.5, 30.0], "elements": "O Si O O O O O O Si Si O O O Si O O O Si O O Si O O O Si Si O Si Si Si Si O O O O O O Si Si O Si O Si O O O O O Si Si O O O Si O O O Si O O Si O Si O O Si Si O O O O O Hf O O O Hf O O O O O O O O O Hf O Hf O O O O O O O Hf O O O O O Hf O Hf O O O Hf O Hf Hf Hf O O O Hf O Hf Hf O O O Hf Hf O Hf O Hf O O Hf O O O Hf O Hf Hf Hf O Hf O O O O O Ta O O Ta O O O Ta O O Ta O O P O O Ta O O O O P O Ta O", "tags": "1100001100011111010100011011000110001000100101011100010010010101011010002121112222112222121221221112211112122222121211112112212221221111121221111111111111111111111111111111", "positions_angstrom": [[10.434, 4.075, 12.048], [0.776, 1.13, 9.362], [7.84, 9.416, 5.717], [8.157, 5.403, 7.506], [1.144, 0.239, 5.964], [3.814, 4.537, 5.704], [6.603, 8.716, 10.269], [6.767, 0.926, 9.757], [5.002, 1.686, 6.239], [2.759, 5.348, 6.667], [5.724, 2.92, 5.493], [4.522, 1.588, 12.172], [4.53, 10.287, 10.14], [4.349, 10.481, 11.773], [7.716, 5.002, 11.683], [5.944, 6.893, 12.218], [7.448, 3.324, 9.015], [9.389, 5.172, 11.402], [1.737, 1.59, 8.086], [2.926, 10.004, 12.291], [8.158, 5.497, 5.879], [0.932, 2.723, 5.766], [3.029, 6.828, 6.085], [9.38, 5.039, 9.791], [9.654, 8.215, 11.714], [9.995, 9.21, 8.769], [9.72, 8.448, 10.128], [1.031, 2.915, 11.604], [6.322, 9.556, 6.283], [4.019, 7.942, 6.701], [8.679, 4.283, 8.557], [5.521, 5.674, 9.976], [0.204, 9.241, 12.364], [1.177, 5.092, 6.566], [6.14, 9.698, 7.901], [0.122, 8.522, 5.721], [0.983, 1.598, 12.544], [4.744, 5.787, 8.563], [5.435, 4.437, 5.948], [9.903, 0.354, 8.819], [6.174, 5.466, 11.444], [5.652, 0.36, 5.623], [0.051, 3.935, 6.344], [5.11, 4.428, 12.311], [9.838, 3.474, 7.738], [5.048, 3.03, 10.113], [8.956, 8.503, 7.757], [1.349, 0.158, 10.52], [1.342, 10.466, 12.273], [6.182, 2.317, 9.153], [4.578, 7.365, 8.137], [5.369, 8.294, 5.869], [9.338, 4.465, 5.39], [6.572, 8.448, 11.89], [8.583, 6.984, 5.479], [2.973, 9.179, 6.61], [0.518, 2.557, 10.107], [1.333, 9.26, 6.567], [5.412, 1.902, 7.784], [2.658, 3.421, 11.557], [9.041, 8.372, 6.135], [5.501, 9.53, 12.446], [1.845, 1.586, 6.466], [8.132, 8.373, 12.247], [5.596, 4.886, 7.51], [4.251, 3.048, 11.54], [6.001, 9.996, 9.476], [3.397, 1.702, 6.056], [8.388, 0.285, 16.294], [3.217, 5.222, 8.25], [0.969, 8.95, 8.124], [6.674, 5.241, 5.249], [6.433, 7.762, 24.324], [9.853, 3.516, 18.47], [10.389, 6.024, 24.698], [1.243, 2.97, 20.475], [6.068, 7.566, 16.96], [6.286, 5.589, 17.531], [2.331, 9.52, 24.745], [5.136, 9.511, 24.694], [2.65, 4.264, 22.921], [10.43, 4.275, 22.735], [0.011, 9.032, 16.489], [6.534, 9.919, 20.403], [2.332, 6.014, 24.739], [7.905, 0.765, 22.934], [6.431, 0.763, 24.321], [7.577, 9.516, 24.751], [10.032, 4.198, 20.42], [10.436, 0.767, 22.738], [9.215, 6.25, 21.102], [10.381, 2.527, 24.689], [2.655, 0.765, 22.93], [4.011, 9.551, 21.125], [5.186, 7.757, 22.736], [7.908, 7.77, 22.94], [4.994, 0.756, 20.535], [10.196, 0.75, 19.498], [1.435, 10.294, 14.171], [5.179, 4.261, 22.728], [2.325, 2.519, 24.74], [0.703, 1.183, 16.629], [7.975, 7.787, 20.336], [8.898, 9.436, 21.158], [9.634, 1.642, 17.666], [10.438, 7.781, 22.745], [7.498, 9.862, 14.124], [7.902, 4.271, 22.928], [3.77, 6.014, 23.211], [7.572, 2.516, 24.74], [9.02, 6.02, 23.224], [1.182, 4.268, 24.318], [2.843, 4.274, 20.259], [5.185, 0.758, 22.733], [1.154, 5.521, 20.493], [5.134, 6.007, 24.69], [4.558, 7.692, 20.484], [1.272, 9.452, 21.081], [0.738, 7.572, 20.738], [7.971, 4.337, 17.681], [5.13, 2.515, 24.687], [3.236, 6.422, 13.914], [9.0, 5.851, 16.901], [1.188, 7.77, 24.328], [1.182, 0.768, 24.323], [3.739, 5.946, 21.162], [3.771, 9.515, 23.216], [7.577, 6.012, 24.749], [9.015, 2.52, 23.215], [7.697, 7.795, 18.351], [10.387, 9.528, 24.709], [3.766, 2.515, 23.21], [6.501, 2.175, 20.805], [5.029, 0.933, 18.315], [6.354, 6.617, 20.645], [8.165, 0.776, 20.485], [4.124, 6.38, 16.629], [6.428, 4.264, 24.316], [1.231, 0.837, 20.694], [9.024, 9.52, 23.228], [2.656, 7.767, 22.933], [6.282, 4.224, 20.812], [9.118, 2.516, 21.183], [6.294, 9.666, 16.45], [5.814, 1.653, 15.298], [2.79, 0.767, 19.209], [0.898, 6.773, 17.428], [4.764, 5.705, 14.247], [9.945, 7.893, 19.256], [3.78, 2.468, 21.118], [2.701, 7.161, 17.747], [4.554, 4.234, 15.482], [3.186, 0.59, 16.646], [2.512, 7.67, 19.603], [9.585, 7.582, 17.345], [8.15, 8.194, 15.965], [6.105, 3.196, 17.546], [6.606, 1.421, 16.806], [7.916, 4.468, 19.724], [9.919, 6.604, 11.928], [7.64, 9.627, 15.547], [7.845, 1.135, 18.613], [3.403, 2.8, 17.823], [1.506, 10.119, 15.941], [4.89, 4.28, 19.513], [4.772, 7.918, 18.509], [2.619, 8.64, 16.627], [8.265, 2.71, 16.538], [3.534, 1.282, 17.931], [2.945, 5.164, 18.376], [4.601, 4.505, 17.4], [5.937, 6.939, 15.003]]}, "structure_after_r2SCAN": {"cell_angstrom": [10.5, 10.5, 30.0], "elements": "O Si O O O O O O Si Si O O O Si O O O Si O O Si O O O Si Si O Si Si Si Si O O O O O O Si Si O Si O Si O O O O O Si Si O O O Si O O O Si O O Si O Si O O Si Si O O O O O Hf O O O Hf O O O O O O O O O Hf O Hf O O O O O O O Hf O O O O O Hf O Hf O O O Hf O Hf Hf Hf O O O Hf O Hf Hf O O O Hf Hf O Hf O Hf O O Hf O O O Hf O Hf Hf Hf O Hf O O O O O Ta O O Ta O O O Ta O O Ta O O P O O Ta O O O O P O Ta O", "tags": "1100001100011111010100011011000110001000100101011100010010010101011010002121112222112222121221221112211112122222121211112112212221221111121221111111111111111111111111111111", "positions_angstrom": [[10.456, 4.159, 12.005], [0.756, 1.161, 9.341], [7.84, 9.416, 5.717], [8.157, 5.403, 7.506], [1.144, 0.239, 5.964], [3.814, 4.537, 5.704], [6.598, 8.724, 10.269], [6.751, 0.926, 9.768], [5.002, 1.686, 6.239], [2.759, 5.348, 6.667], [5.724, 2.92, 5.493], [4.498, 1.606, 12.134], [4.51, 10.274, 10.131], [4.306, 10.5, 11.756], [7.714, 5.02, 11.683], [5.945, 6.886, 12.225], [7.448, 3.324, 9.015], [9.377, 5.224, 11.386], [1.737, 1.59, 8.086], [2.879, 10.052, 12.289], [8.158, 5.497, 5.879], [0.932, 2.723, 5.766], [3.029, 6.828, 6.085], [9.359, 5.078, 9.781], [9.607, 8.284, 11.735], [9.995, 9.21, 8.769], [9.656, 8.502, 10.148], [1.027, 2.991, 11.534], [6.322, 9.556, 6.283], [4.019, 7.942, 6.701], [8.679, 4.283, 8.557], [5.546, 5.708, 9.962], [0.164, 9.315, 12.365], [1.177, 5.092, 6.566], [6.14, 9.698, 7.901], [0.122, 8.522, 5.721], [0.947, 1.684, 12.47], [4.744, 5.787, 8.563], [5.435, 4.437, 5.948], [9.903, 0.354, 8.819], [6.174, 5.431, 11.415], [5.652, 0.36, 5.623], [0.051, 3.935, 6.344], [5.072, 4.457, 12.241], [9.838, 3.474, 7.738], [5.049, 3.045, 10.09], [8.956, 8.503, 7.757], [1.334, 0.2, 10.502], [1.3, 10.548, 12.234], [6.182, 2.317, 9.145], [4.578, 7.365, 8.137], [5.369, 8.294, 5.869], [9.338, 4.465, 5.39], [6.552, 8.492, 11.878], [8.583, 6.984, 5.479], [2.973, 9.179, 6.61], [0.494, 2.603, 10.056], [1.333, 9.26, 6.567], [5.412, 1.902, 7.784], [2.655, 3.456, 11.487], [9.041, 8.372, 6.135], [5.434, 9.509, 12.441], [1.845, 1.586, 6.466], [8.088, 8.464, 12.331], [5.596, 4.886, 7.51], [4.245, 3.077, 11.509], [5.986, 10.005, 9.468], [3.397, 1.702, 6.056], [8.159, 0.936, 16.165], [3.217, 5.222, 8.25], [0.969, 8.95, 8.124], [6.674, 5.241, 5.249], [6.195, 8.499, 24.182], [9.625, 4.189, 18.314], [10.152, 6.76, 24.555], [1.012, 3.695, 20.324], [5.789, 8.237, 16.813], [6.087, 6.272, 17.381], [2.094, 10.256, 24.602], [4.898, 10.248, 24.552], [2.412, 5.001, 22.778], [10.193, 5.012, 22.592], [-0.212, 9.709, 16.458], [6.328, 10.643, 20.253], [2.094, 6.751, 24.596], [7.668, 1.502, 22.791], [6.194, 1.5, 24.178], [7.34, 10.253, 24.608], [9.802, 4.915, 20.251], [10.199, 1.503, 22.595], [8.97, 6.991, 20.969], [10.144, 3.264, 24.546], [2.418, 1.501, 22.787], [3.786, 10.305, 20.983], [4.949, 8.493, 22.593], [7.671, 8.506, 22.797], [4.802, 1.49, 20.383], [10.002, 1.482, 19.347], [1.346, 10.517, 14.101], [4.941, 4.998, 22.586], [2.088, 3.256, 24.597], [0.475, 1.838, 16.403], [7.732, 8.53, 20.183], [8.688, 10.165, 21.017], [9.442, 2.314, 17.484], [10.201, 8.517, 22.602], [7.432, 10.517, 13.926], [7.665, 5.007, 22.785], [3.532, 6.75, 23.069], [7.335, 3.253, 24.597], [8.783, 6.756, 23.081], [0.944, 5.005, 24.175], [2.607, 5.0, 20.149], [4.947, 1.495, 22.59], [0.917, 6.25, 20.384], [4.897, 6.744, 24.547], [4.325, 8.43, 20.36], [1.051, 10.18, 20.935], [0.474, 8.306, 20.602], [7.748, 4.995, 17.524], [4.893, 3.251, 24.544], [3.167, 6.846, 13.603], [8.758, 6.516, 16.754], [0.95, 8.506, 24.185], [0.945, 1.505, 24.18], [3.53, 6.667, 21.029], [3.534, 10.252, 23.074], [7.34, 6.749, 24.606], [8.778, 3.256, 23.072], [7.454, 8.5, 18.195], [10.15, 10.264, 24.566], [3.528, 3.252, 23.067], [6.284, 2.909, 20.671], [4.818, 1.605, 18.15], [6.133, 7.324, 20.526], [7.968, 1.515, 20.327], [3.888, 7.063, 16.622], [6.19, 5.0, 24.174], [1.052, 1.559, 20.526], [8.787, 10.256, 23.086], [2.419, 8.504, 22.79], [6.069, 4.998, 20.664], [8.893, 3.254, 21.041], [6.076, 10.316, 16.2], [5.63, 2.354, 15.13], [2.552, 1.487, 19.01], [0.639, 7.423, 17.342], [4.719, 6.228, 13.97], [9.678, 8.609, 19.126], [3.523, 3.16, 20.973], [2.43, 7.791, 17.696], [4.432, 4.925, 15.366], [2.983, 1.263, 16.471], [2.282, 8.368, 19.527], [9.315, 8.247, 17.217], [7.952, 8.848, 15.79], [5.905, 3.863, 17.429], [6.407, 2.099, 16.64], [7.698, 5.2, 19.566], [9.852, 6.669, 11.93], [7.455, 10.28, 15.357], [7.638, 1.85, 18.463], [3.224, 3.479, 17.608], [1.314, 10.714, 15.855], [4.67, 4.981, 19.377], [4.584, 8.631, 18.422], [2.407, 9.315, 16.635], [8.061, 3.372, 16.365], [3.335, 1.967, 17.747], [2.672, 5.8, 18.267], [4.388, 5.187, 17.26], [5.65, 7.546, 14.881]]}, "run_times": ["melt and quench of 2 cells with the learned potential PET-MAD, 64 runs (172 atoms): 3,131 to 8,071 s each on 4 vCPUs (AMD EPYC).", "r²SCAN relaxation, 128 runs (172 atoms): 114 to 1,486 s each on 16 vCPUs (AMD EPYC, Intel Xeon).", "HSE06 single point, 4 runs (172 atoms): 612 to 1,026 s each on 16 vCPUs (AMD EPYC, Intel Xeon)."]}